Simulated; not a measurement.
{"formula": "K3TmBi2S6", "space_group": "C2/m", "property": "electric field gradients and quadrupole couplings", "method": {"name": "r²SCAN+rVV10", "program": "our DFT code", "known_error": "In our tests on 74 crystals, 83 quadrupole couplings of various elements lay typically 10% from the measured ones, and within 25% four times in five, though small ones can be far off."}, "notes": ["The gradients are for atoms at rest. Vzz is the tensor's principal value of largest size. A coupling is the size of eQVzz/h, for the isotope's tabulated quadrupole moment Q (Stone, IAEA, INDC(NDS)-0833, 2021, and for Bi arXiv:2503.19488). A site's number counts its element's sites in the structure's order. The gradients are calculated with harder PAW data than usual, which can change the gradients at elements other than Bi by about a tenth.", "Spin–orbit coupling is left out, which can move the gradients at and beside Bi. In our tests it moved some heavy elements' by next to nothing, and Bi's in Bi₂Se₃ by over half.", "Any hyperfine field from the 4f moments of Tm is left out.", "The remaining notes are on the crystal's structure and ground state.", "Tm is calculated as trivalent, with its 4f electrons held in the core, so their moment and levels are left out. Its PAW file is pslibrary's, regenerated with an added f projector that was set by agreement with VASP.", "Tm's empty 4f level may really lie below the conduction band, and narrow the gap.", "Without spin–orbit coupling, the gap in r²SCAN+rVV10 of a compound of Pb, Bi or Po can be far wider than the real one, as it is in PbTe and Bi₂Te₃.", "With spin–orbit coupling a gap in r²SCAN+rVV10 is usually too narrow, so it needn't be nearer the real one than the gap without.", "The ground state's values with spin–orbit coupling are our DFT code's without it, plus the changes that VASP finds in r²SCAN, since our DFT code can't add it with our PAW files that hold 4f electrons in the core."], "caution": "The crystal's structure or ground state is in some doubt; see the notes after the results.", "values": {"sites": {"K1": {"Vzz_1e21_V_per_m2": -1.64, "asymmetry": 0.03, "isotope": "39K", "quadrupole_coupling_size_MHz": 2.4, "highest_NQR_line_MHz": 1.2}, "K2": {"Vzz_1e21_V_per_m2": -1.6, "asymmetry": 0.04, "isotope": "39K", "quadrupole_coupling_size_MHz": 2.33, "highest_NQR_line_MHz": 1.17}, "Tm": {"Vzz_1e21_V_per_m2": null}, "Bi": {"Vzz_1e21_V_per_m2": -0.9, "asymmetry": 0.01, "Vzz_axis": "at 57° to its shortest bond (to S)", "isotope": "209Bi", "quadrupole_coupling_size_MHz": 9.2, "highest_NQR_line_MHz": 1.53}, "S1": {"Vzz_1e21_V_per_m2": -5.31, "asymmetry": 0.04, "isotope": "33S", "quadrupole_coupling_size_MHz": 8.91, "highest_NQR_line_MHz": 4.46}, "S2": {"Vzz_1e21_V_per_m2": -5.24, "asymmetry": 0.07, "isotope": "33S", "quadrupole_coupling_size_MHz": 8.79, "highest_NQR_line_MHz": 4.4}}}, "structure": {"cell": {"a": 7.048, "b": 12.204, "c": 7.647, "beta": 107.9}, "sites": [["K", "2a", 0, 0, 0], ["K", "4g", 0, 0.3296, 0], ["Tm", "2d", 0, 0.5, 0.5], ["Bi", "4h", 0, 0.1662, 0.5], ["S", "4i", 0.2482, 0, 0.7095], ["S", "8j", 0.2303, 0.3391, 0.7084]], "relaxed_in": "r²SCAN+rVV10", "starting_structure": "a calculated one from the Alexandria database"}, "ground_state": {"method": "r²SCAN+rVV10", "program": "our DFT code", "energy_above_hull_meV_per_atom": 0, "magnetic_order_without_4f_moments": "none"}, "notes_on_the_results": {"notes": ["In 10²¹ V/m², Vzz comes out as +3.78 (asymmetry 0.10) at Tm. That isn't given as a value, since the 4f electrons are frozen as a round shell, which leaves out their own gradient.", "By Löwdin's projections, Bi's p orbital along the axis of Vzz holds 0.72 electrons, and the two across it 0.70 each on average. These counts move charge from anions to cations, so they compare only between sites with like neighbours, and to about 0.03 electron. In our tests an imbalance of under 0.2 electron followed the gradient poorly.", "The remaining notes are on the crystal's structure and ground state.", "The ground state's band edges weren't searched for again with spin–orbit coupling, so its gap with that may be too wide."]}, "run_times": {"this_property": ["Our DFT code, r²SCAN+rVV10 single point with electric field gradients (12 atoms, 135 k-points, 800 eV cutoff): 24 s on 16 vCPUs (Intel Xeon).", "Our DFT code, r²SCAN+rVV10 single point (12 atoms, 135 k-points): 15 s on 16 vCPUs (AMD EPYC).", "Together these used 10 vCPU-minutes."]}}